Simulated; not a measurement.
{"series": "On surfaces of Al₂O₃ that end in a halide, a metal atom takes 3 NMe₂ in exchange for the surface's halide", "what_changes": "the face or the site", "about": "These values are gathered from the members' own records, and the series may have further members that aren't given here. A pair of members is compared in the methods that have both. The methods disagree on it if two put it in opposite orders, each by more than any stated margin, and it's otherwise too close to tell if one is within that margin. Signs are counted likewise. A percentage is null where the mean size is within the margin. Agreement between methods doesn't show that they're right.", "quantities": [{"quantity": "the energy to take up the last ligand from its acid, in eV", "methods_and_checks": ["A model of a step in thermal atomic layer etching. Materials and reagents are varied systematically, so this pair needn't be a known or workable etch. Each value is the energy of its equation's right side less the left, so a large positive one is a very unfavourable step. What isn't in square brackets is a gas. Each gas is the one written molecule, though some would condense or form dimers, as those of Al and Ga do strongly. Plane-wave PAW DFT, with no zero-point terms. Learned potentials proposed the structures, r²SCAN+rVV10 converged them, and any other method is a single point on those. RPBE has no dispersion term, so can put a state that dispersion binds, as it does a large adsorbed molecule, far too high. This sort missed our check against the temperatures at which chlorosilanes and TiCl₄ begin to etch fluoride powders, which tests only an order. Over 17 cases, the energy of an atom's whole removal from one flat face in r²SCAN+rVV10 put 28 of 38 like pairs (74%) in the measured order, where the mark was 75% and chance gives 50%. Those cases rest on seven slabs, and no other ligand or sort of surface was tested. With two or more ligands on the atom, one search alone can miss a far lower form. "], "members": [{"member": "amorphous Al₂O₃ with 7.2 F per nm²", "note": "[Al with 2 NMe₂] + HNMe₂ → [Al with 3 NMe₂] + HF. With 2 NMe₂, the Al atom has moved 2.9 Å from its site. With 3 NMe₂, 1 of the surface's own O has changed site. That state's energy includes this, on which the methods can differ much. With 3 NMe₂, the Al atom has moved 4.3 Å from its site, and is already partly removed. NMe₂ is dimethylamide. The whole face can rebuild to a lower form. Its own record lists a doubt.", "r²SCAN+rVV10": 1.72, "HSE06-D3(BJ)": 1.58, "rev-vdW-DF2": 1.73, "RPBE": 2.34, "ωB97M-V": 1.67}, {"member": "fluorinated α-Al₂O₃(0001), with 10.2 F per nm²", "note": "[Al with 2 NMe₂] + HNMe₂ → [Al with 3 NMe₂] + HF. It starts from a rebuilt surface, 0.97 eV below the prepared one in r²SCAN+rVV10, in which the Al atom has moved 5.5 Å and has 3 F and 3 O as neighbours. NMe₂ is dimethylamide. By a learned potential, the surface with 3 NMe₂ on its Al atom and 3 F fewer is metastable by about 0.3 eV. Its own record lists a doubt.", "r²SCAN+rVV10": 1.66, "HSE06-D3(BJ)": 1.55, "rev-vdW-DF2": 1.59, "RPBE": 2.33, "ωB97M-V": 1.5}, {"member": "fluorinated α-Al₂O₃(0001), with 15.3 F per nm²", "note": "[Al with 2 NMe₂] + HNMe₂ → [Al with 3 NMe₂] + HF. With 2 NMe₂, 1 of the surface's own O has changed site. That state's energy includes this, on which the methods can differ much. With 2 NMe₂, the Al atom has moved 2.7 Å from its site, and is already partly removed. With 3 NMe₂, the Al atom has moved 3.7 Å from its site, and is already partly removed. NMe₂ is dimethylamide. By a learned potential, the surface with 2 NMe₂ on its Al atom and 2 F fewer is metastable by about 0.4 eV. Its own record lists a doubt.", "r²SCAN+rVV10": 2.21, "HSE06-D3(BJ)": 1.94, "rev-vdW-DF2": 1.96, "RPBE": 2.21, "ωB97M-V": 2.09}], "agreement": {"margin": 0.03, "all methods but RPBE": {"on_each_member's_sign": {"agree": 3, "disagree": 0}, "on_each_pair's_order": {"agree": 2, "disagree": 0, "too_close_to_tell": 1}}, "all methods": {"on_each_member's_sign": {"agree": 3, "disagree": 0}, "on_each_pair's_order": {"agree": 0, "disagree": 2, "too_close_to_tell": 1}}, "HSE06-D3(BJ) against r²SCAN+rVV10": {"on_each_member's_sign": {"agree": 3, "disagree": 0}, "on_each_pair's_order": {"agree": 2, "disagree": 0, "too_close_to_tell": 1}, "mean_difference": -0.173, "mean_absolute_difference_as_percent_of_the_mean_size": 9.3, "mean_absolute_difference_in_changes_between_members_as_percent_of_their_mean_size": 29.1}, "rev-vdW-DF2 against r²SCAN+rVV10": {"on_each_member's_sign": {"agree": 3, "disagree": 0}, "on_each_pair's_order": {"agree": 3, "disagree": 0}, "mean_difference": -0.103, "mean_absolute_difference_as_percent_of_the_mean_size": 5.9, "mean_absolute_difference_in_changes_between_members_as_percent_of_their_mean_size": 47.3}, "ωB97M-V against r²SCAN+rVV10": {"on_each_member's_sign": {"agree": 3, "disagree": 0}, "on_each_pair's_order": {"agree": 3, "disagree": 0}, "mean_difference": -0.11, "mean_absolute_difference_as_percent_of_the_mean_size": 5.9, "mean_absolute_difference_in_changes_between_members_as_percent_of_their_mean_size": 20.0}, "RPBE against r²SCAN+rVV10": {"on_each_member's_sign": {"agree": 3, "disagree": 0}, "on_each_pair's_order": {"agree": 0, "disagree": 2, "too_close_to_tell": 1}, "mean_difference": 0.43, "mean_absolute_difference_as_percent_of_the_mean_size": 23.1, "mean_absolute_difference_in_changes_between_members_as_percent_of_their_mean_size": 121.8}}}, {"quantity": "the energy for the atom to leave with its ligands, in eV", "methods_and_checks": ["A model of a step in thermal atomic layer etching. Materials and reagents are varied systematically, so this pair needn't be a known or workable etch. Each value is the energy of its equation's right side less the left, so a large positive one is a very unfavourable step. What isn't in square brackets is a gas. Each gas is the one written molecule, though some would condense or form dimers, as those of Al and Ga do strongly. Plane-wave PAW DFT, with no zero-point terms. Learned potentials proposed the structures, r²SCAN+rVV10 converged them, and any other method is a single point on those. RPBE has no dispersion term, so can put a state that dispersion binds, as it does a large adsorbed molecule, far too high. This sort missed our check against the temperatures at which chlorosilanes and TiCl₄ begin to etch fluoride powders, which tests only an order. Over 17 cases, the energy of an atom's whole removal from one flat face in r²SCAN+rVV10 put 28 of 38 like pairs (74%) in the measured order, where the mark was 75% and chance gives 50%. Those cases rest on seven slabs, and no other ligand or sort of surface was tested. With two or more ligands on the atom, one search alone can miss a far lower form. "], "members": [{"member": "amorphous Al₂O₃ with 7.2 F per nm²", "note": "[Al with 3 NMe₂] → [vacancy] + Al(NMe₂)₃. With 3 NMe₂, 1 of the surface's own O has changed site. That state's energy includes this, on which the methods can differ much. With 3 NMe₂, the Al atom has moved 4.3 Å from its site, and is already partly removed. The whole face can rebuild to a lower form. Its own record lists a doubt.", "r²SCAN+rVV10": 3.13, "HSE06-D3(BJ)": 3.16, "rev-vdW-DF2": 2.7, "RPBE": 0.72, "ωB97M-V": 3.22}, {"member": "fluorinated α-Al₂O₃(0001), with 10.2 F per nm²", "note": "[Al with 3 NMe₂] → [vacancy] + Al(NMe₂)₃. It starts from a rebuilt surface, 0.97 eV below the prepared one in r²SCAN+rVV10, in which the Al atom has moved 5.5 Å and has 3 F and 3 O as neighbours. By a learned potential, the surface with 3 NMe₂ on its Al atom and 3 F fewer is metastable by about 0.3 eV. Its own record lists a doubt.", "r²SCAN+rVV10": 5.51, "HSE06-D3(BJ)": 5.59, "rev-vdW-DF2": 4.96, "RPBE": 2.49, "ωB97M-V": 5.64}, {"member": "fluorinated α-Al₂O₃(0001), with 15.3 F per nm²", "note": "[Al with 3 NMe₂] → [vacancy] + Al(NMe₂)₃. With 3 NMe₂, the Al atom has moved 3.7 Å from its site, and is already partly removed. Its own record lists a doubt.", "r²SCAN+rVV10": 1.12, "HSE06-D3(BJ)": 1.2, "rev-vdW-DF2": 0.82, "RPBE": -1.1, "ωB97M-V": 1.24}], "agreement": {"margin": 0.03, "all methods but RPBE": {"on_each_member's_sign": {"agree": 3, "disagree": 0}, "on_each_pair's_order": {"agree": 3, "disagree": 0}}, "all methods": {"on_each_member's_sign": {"agree": 2, "disagree": 1}, "on_each_pair's_order": {"agree": 3, "disagree": 0}}, "HSE06-D3(BJ) against r²SCAN+rVV10": {"on_each_member's_sign": {"agree": 3, "disagree": 0}, "on_each_pair's_order": {"agree": 3, "disagree": 0}, "mean_difference": 0.0633, "mean_absolute_difference_as_percent_of_the_mean_size": 1.9, "mean_absolute_difference_in_changes_between_members_as_percent_of_their_mean_size": 1.1}, "rev-vdW-DF2 against r²SCAN+rVV10": {"on_each_member's_sign": {"agree": 3, "disagree": 0}, "on_each_pair's_order": {"agree": 3, "disagree": 0}, "mean_difference": -0.427, "mean_absolute_difference_as_percent_of_the_mean_size": 13.1, "mean_absolute_difference_in_changes_between_members_as_percent_of_their_mean_size": 5.7}, "ωB97M-V against r²SCAN+rVV10": {"on_each_member's_sign": {"agree": 3, "disagree": 0}, "on_each_pair's_order": {"agree": 3, "disagree": 0}, "mean_difference": 0.113, "mean_absolute_difference_as_percent_of_the_mean_size": 3.5, "mean_absolute_difference_in_changes_between_members_as_percent_of_their_mean_size": 0.9}, "RPBE against r²SCAN+rVV10": {"on_each_member's_sign": {"agree": 2, "disagree": 1}, "on_each_pair's_order": {"agree": 3, "disagree": 0}, "mean_difference": -2.55, "mean_absolute_difference_as_percent_of_the_mean_size": 78.4, "mean_absolute_difference_in_changes_between_members_as_percent_of_their_mean_size": 18.2}}}, {"quantity": "the energy of the whole removal from this site, in eV", "methods_and_checks": ["A model of a step in thermal atomic layer etching. Materials and reagents are varied systematically, so this pair needn't be a known or workable etch. Each value is the energy of its equation's right side less the left, so a large positive one is a very unfavourable step. What isn't in square brackets is a gas. Each gas is the one written molecule, though some would condense or form dimers, as those of Al and Ga do strongly. Plane-wave PAW DFT, with no zero-point terms. Learned potentials proposed the structures, r²SCAN+rVV10 converged them, and any other method is a single point on those. RPBE has no dispersion term, so can put a state that dispersion binds, as it does a large adsorbed molecule, far too high. This sort missed our check against the temperatures at which chlorosilanes and TiCl₄ begin to etch fluoride powders, which tests only an order. Over 17 cases, the energy of an atom's whole removal from one flat face in r²SCAN+rVV10 put 28 of 38 like pairs (74%) in the measured order, where the mark was 75% and chance gives 50%. Those cases rest on seven slabs, and no other ligand or sort of surface was tested. With two or more ligands on the atom, one search alone can miss a far lower form. "], "members": [{"member": "amorphous Al₂O₃ with 7.2 F per nm²", "note": "[surface] + 3 HNMe₂ → [vacancy] + Al(NMe₂)₃ + 3 HF. The whole face can rebuild to a lower form. Its own record lists a doubt.", "r²SCAN+rVV10": 6.5, "HSE06-D3(BJ)": 6.19, "rev-vdW-DF2": 5.78, "RPBE": 5.14, "ωB97M-V": 6.24}, {"member": "fluorinated α-Al₂O₃(0001), with 10.2 F per nm²", "note": "[surface] + 3 HNMe₂ → [vacancy] + Al(NMe₂)₃ + 3 HF. It starts from a rebuilt surface, 0.97 eV below the prepared one in r²SCAN+rVV10, in which the Al atom has moved 5.5 Å and has 3 F and 3 O as neighbours. Its own record lists a doubt.", "r²SCAN+rVV10": 7.63, "HSE06-D3(BJ)": 7.27, "rev-vdW-DF2": 6.91, "RPBE": 6.25, "ωB97M-V": 7.38}, {"member": "fluorinated α-Al₂O₃(0001), with 15.3 F per nm²", "note": "[surface] + 3 HNMe₂ → [vacancy] + Al(NMe₂)₃ + 3 HF. Its own record lists a doubt.", "r²SCAN+rVV10": 8.03, "HSE06-D3(BJ)": 7.58, "rev-vdW-DF2": 7.03, "RPBE": 5.84, "ωB97M-V": 7.75}], "agreement": {"margin": 0.03, "all methods but RPBE": {"on_each_member's_sign": {"agree": 3, "disagree": 0}, "on_each_pair's_order": {"agree": 3, "disagree": 0}}, "all methods": {"on_each_member's_sign": {"agree": 3, "disagree": 0}, "on_each_pair's_order": {"agree": 2, "disagree": 1}}, "HSE06-D3(BJ) against r²SCAN+rVV10": {"on_each_member's_sign": {"agree": 3, "disagree": 0}, "on_each_pair's_order": {"agree": 3, "disagree": 0}, "mean_difference": -0.373, "mean_absolute_difference_as_percent_of_the_mean_size": 5.1, "mean_absolute_difference_in_changes_between_members_as_percent_of_their_mean_size": 9.2}, "rev-vdW-DF2 against r²SCAN+rVV10": {"on_each_member's_sign": {"agree": 3, "disagree": 0}, "on_each_pair's_order": {"agree": 3, "disagree": 0}, "mean_difference": -0.813, "mean_absolute_difference_as_percent_of_the_mean_size": 11.0, "mean_absolute_difference_in_changes_between_members_as_percent_of_their_mean_size": 18.3}, "ωB97M-V against r²SCAN+rVV10": {"on_each_member's_sign": {"agree": 3, "disagree": 0}, "on_each_pair's_order": {"agree": 3, "disagree": 0}, "mean_difference": -0.263, "mean_absolute_difference_as_percent_of_the_mean_size": 3.6, "mean_absolute_difference_in_changes_between_members_as_percent_of_their_mean_size": 2.0}, "RPBE against r²SCAN+rVV10": {"on_each_member's_sign": {"agree": 3, "disagree": 0}, "on_each_pair's_order": {"agree": 2, "disagree": 1}, "mean_difference": -1.64, "mean_absolute_difference_as_percent_of_the_mean_size": 22.2, "mean_absolute_difference_in_changes_between_members_as_percent_of_their_mean_size": 54.2}}}, {"quantity": "the energy to take up the last ligand from another reagent, in eV", "methods_and_checks": ["A model of a step in thermal atomic layer etching. Materials and reagents are varied systematically, so this pair needn't be a known or workable etch. Each value is the energy of its equation's right side less the left, so a large positive one is a very unfavourable step. What isn't in square brackets is a gas. Each gas is the one written molecule, though some would condense or form dimers, as those of Al and Ga do strongly. Plane-wave PAW DFT, with no zero-point terms. Learned potentials proposed the structures, r²SCAN+rVV10 converged them, and any other method is a single point on those. RPBE has no dispersion term, so can put a state that dispersion binds, as it does a large adsorbed molecule, far too high. This sort missed our check against the temperatures at which chlorosilanes and TiCl₄ begin to etch fluoride powders, which tests only an order. Over 17 cases, the energy of an atom's whole removal from one flat face in r²SCAN+rVV10 put 28 of 38 like pairs (74%) in the measured order, where the mark was 75% and chance gives 50%. Those cases rest on seven slabs, and no other ligand or sort of surface was tested. With two or more ligands on the atom, one search alone can miss a far lower form. "], "members": [{"member": "amorphous Al₂O₃ with 7.2 F per nm²", "note": "[Al with 2 NMe₂] + Ga(NMe₂)₃ → [Al with 3 NMe₂] + GaF(NMe₂)₂. With 2 NMe₂, the Al atom has moved 2.9 Å from its site. With 3 NMe₂, 1 of the surface's own O has changed site. That state's energy includes this, on which the methods can differ much. With 3 NMe₂, the Al atom has moved 4.3 Å from its site, and is already partly removed. The whole face can rebuild to a lower form. Its own record lists a doubt.", "r²SCAN+rVV10": 0.99, "HSE06-D3(BJ)": 0.9, "rev-vdW-DF2": 1.04, "RPBE": 1.43, "ωB97M-V": 0.98}, {"member": "fluorinated α-Al₂O₃(0001), with 10.2 F per nm²", "note": "[Al with 2 NMe₂] + Ga(NMe₂)₃ → [Al with 3 NMe₂] + GaF(NMe₂)₂. It starts from a rebuilt surface, 0.97 eV below the prepared one in r²SCAN+rVV10, in which the Al atom has moved 5.5 Å and has 3 F and 3 O as neighbours. By a learned potential, the surface with 3 NMe₂ on its Al atom and 3 F fewer is metastable by about 0.3 eV. Its own record lists a doubt.", "r²SCAN+rVV10": 0.93, "HSE06-D3(BJ)": 0.87, "rev-vdW-DF2": 0.89, "RPBE": 1.42, "ωB97M-V": 0.8}, {"member": "fluorinated α-Al₂O₃(0001), with 15.3 F per nm²", "note": "[Al with 2 NMe₂] + Ga(NMe₂)₃ → [Al with 3 NMe₂] + GaF(NMe₂)₂. With 2 NMe₂, 1 of the surface's own O has changed site. That state's energy includes this, on which the methods can differ much. With 2 NMe₂, the Al atom has moved 2.7 Å from its site, and is already partly removed. With 3 NMe₂, the Al atom has moved 3.7 Å from its site, and is already partly removed. By a learned potential, the surface with 2 NMe₂ on its Al atom and 2 F fewer is metastable by about 0.4 eV. Its own record lists a doubt.", "r²SCAN+rVV10": 1.47, "HSE06-D3(BJ)": 1.26, "rev-vdW-DF2": 1.27, "RPBE": 1.3, "ωB97M-V": 1.39}], "agreement": {"margin": 0.03, "all methods but RPBE": {"on_each_member's_sign": {"agree": 3, "disagree": 0}, "on_each_pair's_order": {"agree": 2, "disagree": 0, "too_close_to_tell": 1}}, "all methods": {"on_each_member's_sign": {"agree": 3, "disagree": 0}, "on_each_pair's_order": {"agree": 0, "disagree": 2, "too_close_to_tell": 1}}, "HSE06-D3(BJ) against r²SCAN+rVV10": {"on_each_member's_sign": {"agree": 3, "disagree": 0}, "on_each_pair's_order": {"agree": 2, "disagree": 0, "too_close_to_tell": 1}, "mean_difference": -0.12, "mean_absolute_difference_as_percent_of_the_mean_size": 10.6, "mean_absolute_difference_in_changes_between_members_as_percent_of_their_mean_size": 27.8}, "rev-vdW-DF2 against r²SCAN+rVV10": {"on_each_member's_sign": {"agree": 3, "disagree": 0}, "on_each_pair's_order": {"agree": 3, "disagree": 0}, "mean_difference": -0.0633, "mean_absolute_difference_as_percent_of_the_mean_size": 8.6, "mean_absolute_difference_in_changes_between_members_as_percent_of_their_mean_size": 46.3}, "ωB97M-V against r²SCAN+rVV10": {"on_each_member's_sign": {"agree": 3, "disagree": 0}, "on_each_pair's_order": {"agree": 3, "disagree": 0}, "mean_difference": -0.0733, "mean_absolute_difference_as_percent_of_the_mean_size": 6.5, "mean_absolute_difference_in_changes_between_members_as_percent_of_their_mean_size": 22.2}, "RPBE against r²SCAN+rVV10": {"on_each_member's_sign": {"agree": 3, "disagree": 0}, "on_each_pair's_order": {"agree": 0, "disagree": 2, "too_close_to_tell": 1}, "mean_difference": 0.253, "mean_absolute_difference_as_percent_of_the_mean_size": 32.4, "mean_absolute_difference_in_changes_between_members_as_percent_of_their_mean_size": 122.2}}}, {"quantity": "the energy of the whole removal from this site by that reagent, in eV", "methods_and_checks": ["A model of a step in thermal atomic layer etching. Materials and reagents are varied systematically, so this pair needn't be a known or workable etch. Each value is the energy of its equation's right side less the left, so a large positive one is a very unfavourable step. What isn't in square brackets is a gas. Each gas is the one written molecule, though some would condense or form dimers, as those of Al and Ga do strongly. Plane-wave PAW DFT, with no zero-point terms. Learned potentials proposed the structures, r²SCAN+rVV10 converged them, and any other method is a single point on those. RPBE has no dispersion term, so can put a state that dispersion binds, as it does a large adsorbed molecule, far too high. This sort missed our check against the temperatures at which chlorosilanes and TiCl₄ begin to etch fluoride powders, which tests only an order. Over 17 cases, the energy of an atom's whole removal from one flat face in r²SCAN+rVV10 put 28 of 38 like pairs (74%) in the measured order, where the mark was 75% and chance gives 50%. Those cases rest on seven slabs, and no other ligand or sort of surface was tested. With two or more ligands on the atom, one search alone can miss a far lower form. "], "members": [{"member": "amorphous Al₂O₃ with 7.2 F per nm²", "note": "[surface] + 3 Ga(NMe₂)₃ → [vacancy] + Al(NMe₂)₃ + 3 GaF(NMe₂)₂. The whole face can rebuild to a lower form. Its own record lists a doubt.", "r²SCAN+rVV10": 4.29, "HSE06-D3(BJ)": 4.14, "rev-vdW-DF2": 3.7, "RPBE": 2.41, "ωB97M-V": 4.14}, {"member": "fluorinated α-Al₂O₃(0001), with 10.2 F per nm²", "note": "[surface] + 3 Ga(NMe₂)₃ → [vacancy] + Al(NMe₂)₃ + 3 GaF(NMe₂)₂. It starts from a rebuilt surface, 0.97 eV below the prepared one in r²SCAN+rVV10, in which the Al atom has moved 5.5 Å and has 3 F and 3 O as neighbours. Its own record lists a doubt.", "r²SCAN+rVV10": 5.43, "HSE06-D3(BJ)": 5.22, "rev-vdW-DF2": 4.83, "RPBE": 3.52, "ωB97M-V": 5.29}, {"member": "fluorinated α-Al₂O₃(0001), with 15.3 F per nm²", "note": "[surface] + 3 Ga(NMe₂)₃ → [vacancy] + Al(NMe₂)₃ + 3 GaF(NMe₂)₂. Its own record lists a doubt.", "r²SCAN+rVV10": 5.83, "HSE06-D3(BJ)": 5.53, "rev-vdW-DF2": 4.95, "RPBE": 3.1, "ωB97M-V": 5.66}], "agreement": {"margin": 0.03, "all methods but RPBE": {"on_each_member's_sign": {"agree": 3, "disagree": 0}, "on_each_pair's_order": {"agree": 3, "disagree": 0}}, "all methods": {"on_each_member's_sign": {"agree": 3, "disagree": 0}, "on_each_pair's_order": {"agree": 2, "disagree": 1}}, "HSE06-D3(BJ) against r²SCAN+rVV10": {"on_each_member's_sign": {"agree": 3, "disagree": 0}, "on_each_pair's_order": {"agree": 3, "disagree": 0}, "mean_difference": -0.22, "mean_absolute_difference_as_percent_of_the_mean_size": 4.2, "mean_absolute_difference_in_changes_between_members_as_percent_of_their_mean_size": 9.7}, "rev-vdW-DF2 against r²SCAN+rVV10": {"on_each_member's_sign": {"agree": 3, "disagree": 0}, "on_each_pair's_order": {"agree": 3, "disagree": 0}, "mean_difference": -0.69, "mean_absolute_difference_as_percent_of_the_mean_size": 13.3, "mean_absolute_difference_in_changes_between_members_as_percent_of_their_mean_size": 18.8}, "ωB97M-V against r²SCAN+rVV10": {"on_each_member's_sign": {"agree": 3, "disagree": 0}, "on_each_pair's_order": {"agree": 3, "disagree": 0}, "mean_difference": -0.153, "mean_absolute_difference_as_percent_of_the_mean_size": 3.0, "mean_absolute_difference_in_changes_between_members_as_percent_of_their_mean_size": 1.9}, "RPBE against r²SCAN+rVV10": {"on_each_member's_sign": {"agree": 3, "disagree": 0}, "on_each_pair's_order": {"agree": 2, "disagree": 1}, "mean_difference": -2.17, "mean_absolute_difference_as_percent_of_the_mean_size": 41.9, "mean_absolute_difference_in_changes_between_members_as_percent_of_their_mean_size": 55.2}}}]}